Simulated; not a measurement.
{"formula": "TiCoSi", "space_group": "P-62m", "property": "relaxed structure and formation energy", "method": {"name": "r²SCAN", "program": "dft", "known_error": "On magnetic metals in our tests, it missed measured formation enthalpies by 0.08 eV per atom and volumes by 2% on average. Its competing phases and elements may have used any of our builds. Put on one zero, their energies agreed within 0.13 meV per atom in nine of ten, but about one magnetic run in fifty ended in another state."}, "notes": ["A learned potential took the relaxation's first steps, and DFT finished it. No distortion of lower symmetry was looked for, except any that an order of spins or orbitals brings, so the crystal may be unstable against one.", "The hull is built from a list of measured and predicted phases of these elements, in the same method. Most of those were relaxed by a learned potential and then loosely by DFT, which in a few left the potential's cell as it was.", "In our tests the cohesive energies of 22 transition metals missed by 0.4 eV per atom on average, and a compound carries its elements' errors in proportion.", "The states at the Fermi level are averaged over about 0.1 eV.", "A label such as Co1 counts that element's sites, in the structure's order.", "A crystal with this formula and space group has been made, but this one began from another, predicted structure, and needn't have the same arrangement of atoms.", "The formation energy is relative to ω-Ti (lower in r²SCAN than its usual form), ferromagnetic fcc Co (lower in r²SCAN than its usual form) and diamond Si.", "r²SCAN puts the magnetic metals Cr, Fe and Co too low in energy beside many of their compounds, so one that has been made can seem unstable, most of all where that element is among its competing phases. In our tests, the formation energies of CoSb, Co₂P, Zr₂Co, HfCo₂, FeGe, FeSi and Cr₃Si lay about 0.1 to 0.2 eV per atom above measured ones, but those of Pt's alloys with Cr or Fe (CrPt₃, FePt, FePt₃ and Fe₃Pt) lay about as far below.", "r²SCAN can give a metal moments that are too large, or that the real one lacks, and can choose the wrong order."], "values": {"formation_energy_eV_per_atom": -0.648, "energy_above_hull_meV_per_atom": 115, "cohesive_energy_eV_per_atom": 5.34, "band_gap_eV": 0.0, "states_at_fermi_level_per_eV_per_atom": 0.28, "unenhanced_sommerfeld_coefficient_mJ_per_K2_per_mol_of_atoms": 0.67, "density_g_per_cm3": 5.83, "volume_Å3_per_atom": 12.82, "magnetic_order": "antiferromagnetic", "kind_of_order_is_decided_in_this_method": true, "net_moment_μB_per_formula_unit": 0.0, "dimensions_of_bonding": 3, "is_polar": false, "nearest_neighbours_Å": {"Co–Si": 2.34, "Ti–Co": 2.52}, "neighbours": {"Ti": "5 Co (1 at 2.52 and 4 at 2.56 Å), 6 Si at 2.74 Å and 2 Ti at 3.17 Å", "Co1": "6 Si at 2.34 Å and 3 Ti at 2.52 Å", "Co2": "3 Si at 2.41 Å and 6 Ti at 2.56 Å", "Si": "4 Co (2 at 2.34 and 2 at 2.41 Å) and 6 Ti at 2.74 Å"}, "shortest_distances_of_other_pairs_Å": {"Si–Si": 2.98, "Co–Co": 3.17}, "lowest_mixture_of_other_formulas": [{"formula": "Co2TiSi", "space_group": "Fm-3m", "share_of_atoms": 0.588, "formation_energy_eV_per_atom": -0.685, "structure_is_from": "the Materials Project"}, {"formula": "Ti5Si4", "space_group": "P4_12_12", "share_of_atoms": 0.265, "formation_energy_eV_per_atom": -0.819, "structure_is_from": "the Materials Project"}, {"formula": "Ti4Co4Si7", "space_group": "I4/mmm", "share_of_atoms": 0.147, "formation_energy_eV_per_atom": -0.704, "structure_is_from": "the Materials Project"}], "energy_above_that_mixture_meV_per_atom": 76}, "structure": {"cell": {"a": 6.478, "c": 3.174}, "sites": [["Ti", "3f", 0.3894, 0, 0], ["Co", "1a", 0, 0, 0], ["Co", "2d", "1/3", "2/3", 0.5], ["Si", "3g", 0.7342, 0, 0.5]], "relaxed_in": "r²SCAN", "before_relaxation": {"source": "a calculated one from the Open Quantum Materials Database", "space_group": "P-62m", "cell": {"a": 6.429, "c": 3.233}, "sites": [["Ti", "3f", 0.3943, 0, 0], ["Co", "1a", 0, 0, 0], ["Co", "2d", "1/3", "2/3", 0.5], ["Si", "3g", 0.7354, 0, 0.5]]}}, "notes_on_the_results": {"notes": ["The crystal lies 115 meV per atom above another structure of this formula, one from the Materials Project in space group Pnma. That structure has a formation energy of −0.762 eV per atom and 12.9 Å³ per atom, and is listed with 12 atoms in its primitive cell. On its own mesh of k-points, that structure's gap is zero in r²SCAN. The Materials Project or the COD lists a sample in that space group.", "Its electrons could fill whole bands, but these overlap the next by at least 1.48 eV."]}, "run_times": {"relaxation_and_ground_state": ["The learned potential PET-OMat, first guess at the structure, which DFT may not use (9 atoms): 11 s on 4 vCPUs (AMD EPYC).", "r²SCAN single point, 8 runs (9 atoms): from 9 s (468 k-points, light settings) to 50 s (468 k-points, spin-polarised, light settings) on 4 vCPUs (Intel Xeon), summing to 3.4 min.", "r²SCAN single point, 9 runs (spin-polarised): from 10 s (9 atoms, 1,024 k-points) to 44 s (18 atoms, 252 k-points, light settings) on 16 vCPUs, summing to 3.0 min.", "r²SCAN relaxation, 6 runs (spin-polarised): from 11 s (9 atoms, 432 k-points, 6 steps) to 33 s (18 atoms, 6×6×6 k-mesh, 8 steps) on 16 vCPUs (AMD EPYC), summing to 2.0 min.", "r²SCAN relaxation (9 atoms, 432 k-points, 7 steps): 47 s on 4 vCPUs (Intel Xeon).", "r²SCAN single point with band energies (9 atoms, 1,024 k-points, bands at 222 k-points, spin-polarised): 16 s on 16 vCPUs (AMD EPYC).", "Together these used 1.7 vCPU-hours."]}}